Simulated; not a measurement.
{"reaction": "Ge(OH)3 → Ge(OH)2 + OH", "what": "Loss of OH from trihydroxogermanium as a radical, in the gas", "ligands": {"OH": "hydroxo"}, "about": "Each species is calculated as one uncharged molecule in vacuum, in its lowest form found, whatever its form in a real solid, liquid or vapour. Molecules are chosen to fill series, and some have never been made.", "series": ["Loss of OH from M(OH)3 as a radical, in the gas", "Loss of X from GeX3 as a radical, in the gas", "Loss of OH from Ge(OH)ₙ as a radical, in the gas"], "method": {"program": "The DFT code, in Gaussian basis sets, with all electrons and scalar relativity (X2C).", "structures": "Shapes, conformers and spins were searched with the learned potential OrbMol-v2. The lowest few of each spin were then relaxed in PBE0-D3(BJ), which also gave the harmonic vibrations. That used x2c-TZVPPall on C and H, and the energies' basis on other atoms.", "energies": "Single points on those structures, each with a search for lower electronic states, in x2c-TZVPPall (quadruple zeta from K on) with added diffuse functions, and with no counterpoise correction. Open shells are unrestricted, and so is a singlet where that lowers it. Each species has the spin that is lowest in ωB97M-V, which is the main method. ωB97M(2) is a double hybrid.", "CCSD(T)": "On restricted Hartree–Fock orbitals, in x2c-TZVPPall, plus MP2's change on going to x2c-QZVPPall with added diffuse functions. Hf to Hg instead have cc-pwCVTZ-PP and cc-pwCVQZ-PP, with core potentials. The valence is correlated, with any shells just under it, and the rest is frozen. It isn't extrapolated to a complete basis.", "thermal_terms": "An ideal gas at 1 bar, of rigid rotors with PBE0-D3(BJ)'s unscaled harmonic vibrations. The entropy of modes under about 100 cm⁻¹ is damped by Grimme's formula. Only one conformer counts, so entropies and free energies of floppy molecules are rough. All the methods share these terms, and the spin–orbit shift.", "charges_and_bond_orders": "Intrinsic charges and spin populations come from the DFT code's own form of intrinsic atomic orbitals, and bond orders are Wiberg–Mayer indices in similar orbitals.", "spin_orbit_coupling": "Only degenerate radicals' first-order lowering is counted, from their PBE0 orbitals, or for a free atom from the DFT code's built-in PBE atom."}, "check_against_measurements": "This reaction counts as unchecked, as the check had too few cases like it. On 36 measured main-group bond enthalpies (nearly all to H, halogens or alkyls, and none of them to Ga or In), ωB97M-V is off by a mean of 10 kJ/mol (3.1%), and passes the marks that were set beforehand.", "check_of_the_search": "Of 139 random reactions that were searched again, with 2.5 times the effort and other random starts, 0 of 263 species and 2 of 32 saddles came out over 4 kJ/mol lower. The largest fall in a barrier was 41 kJ/mol (13%). The reaction enthalpies moved by a mean of 0.1 kJ/mol (0.04%). That leaves out 1 whose repeat hadn't ended.", "products_less_reactants": {"enthalpy_at_298_K_kJ_per_mol": {"ωB97M-V": 195.0, "PBE0-D3(BJ)": 204.0, "r²SCAN-D4": 212.5, "ωB97M(2)": 199.5, "CCSD(T)": 193.2}, "agreement": "The 5 values agree on its sign. They span 19 kJ/mol, or 10% of ωB97M-V's.", "its_parts_kJ_per_mol": {"ωB97M-V electronic energy": 204.3, "spin–orbit shift": -0.8, "PBE0-D3(BJ) zero-point energy": -10.6, "heating to 298 K": 2.2}, "PBE0-D3(BJ)_entropy_at_298_K_J_per_mol_K": 126, "ωB97M-V_Gibbs_energy_at_1_bar_kJ_per_mol": {"298 K": 157, "500 K": 131, "700 K": 105}, "D3(BJ)_dispersion's_part_of_PBE0's_value_kJ_per_mol": 2.8}, "the_broken_bond_in_PBE0-D3(BJ)": {"ligand": "OH", "distances_Å": {"Ge–O": 1.775}, "bond_order": 0.86, "relaxed_force_constant_N_per_m": 356, "ligand's_intrinsic_charge_e": -0.41, "ligand's_Bader_charge_e": -0.6, "electronic_energy_to_part_the_unrelaxed_fragments_kJ_per_mol": 243, "their_relaxation_afterwards_kJ_per_mol": {"the rest": -30, "the ligand": 0}}, "ceilings_on_the_rate": {"method": "A rough ceiling, as no path was searched: the equilibrium constant, times the rate at which the two products would rejoin if every collision of hard spheres 5 Å across did so, and at most kT/h. A barrier to rejoining, a change of spin or the need to line up makes the real rate lower, perhaps by powers of ten. It's the forward rate alone, in the high-pressure limit, so a small molecule at a reactor's pressure can be far slower, and a surface far faster. The rates aren't checked against measurements, and an error of 10 kJ/mol changes one 8-fold at 300 °C. The methods share their entropies, whose error can be tenfold too, and isn't in the spread.", "200 °C": {"log10_of_the_rate_per_s": {"ωB97M-V": -4.8, "PBE0-D3(BJ)": -5.8, "r²SCAN-D4": -6.8, "ωB97M(2)": -5.3, "CCSD(T)": -4.6}, "spread_across_methods_in_powers_of_ten": 2.1, "in_ωB97M-V": {"set_by": "the products' parting", "ΔH_kJ_per_mol": 194, "log10_of_the_prefactor_of_exp(−ΔH/RT)_per_s": 16.6}}, "300 °C": {"log10_of_the_rate_per_s": {"ωB97M-V": -1.1, "PBE0-D3(BJ)": -1.9, "r²SCAN-D4": -2.7, "ωB97M(2)": -1.5, "CCSD(T)": -0.9}, "spread_across_methods_in_powers_of_ten": 1.8, "in_ωB97M-V": {"set_by": "the products' parting", "ΔH_kJ_per_mol": 193, "log10_of_the_prefactor_of_exp(−ΔH/RT)_per_s": 16.5}}, "400 °C": {"log10_of_the_rate_per_s": {"ωB97M-V": 1.5, "PBE0-D3(BJ)": 0.8, "r²SCAN-D4": 0.2, "ωB97M(2)": 1.2, "CCSD(T)": 1.7}, "spread_across_methods_in_powers_of_ten": 1.5, "in_ωB97M-V": {"set_by": "the products' parting", "ΔH_kJ_per_mol": 193, "log10_of_the_prefactor_of_exp(−ΔH/RT)_per_s": 16.4}}}, "species": [{"species": "Ge(OH)3", "name": "trihydroxogermanium", "formula": "H3GeO3", "spin": "doublet", "⟨S²⟩_in_ωB97M-V": 0.754, "starts_relaxed": {"by the learned potential": 32, "by DFT, until clearly higher": 5}, "in_PBE0-D3(BJ)": {"bonds_to_the_centre": [{"ligand": "OH", "count": 3, "distances_Å": {"Ge–O": 1.774}, "bond_order": 0.86, "relaxed_force_constant_N_per_m": 356, "ligand's_intrinsic_charge_e": -0.41}], "angles_degrees": {"O–Ge–O": [106, 107]}, "centre's_charge_e": {"intrinsic": 1.23, "Bader": 1.81}, "centre's_intrinsic_spin_population": 0.6, "dipole_moment_D": 1.75, "highest_filled_level_eV": -6.62, "orbital_gap_eV": 3.34, "zero_point_energy_kJ_per_mol": 104.8, "entropy_at_298_K_J_per_mol_K": 341, "strongest_harmonic_infrared_bands_[cm⁻¹,km/mol]": [[103, 74], [165, 206], [689, 267], [896, 196], [3886, 263]], "atoms_Å": "Ge 0.000 0.000 0.000; O 0.517 -0.869 1.458; H -0.095 -0.758 2.190; O 1.393 0.018 -1.099; H 1.736 -0.862 -1.277; O -0.280 1.682 0.490; H -0.374 2.276 -0.258"}}, {"species": "Ge(OH)2", "name": "dihydroxogermanium", "formula": "H2GeO2", "spin": "singlet", "spins_tried": ["singlet", "triplet"], "starts_relaxed": {"by the learned potential": 38, "by DFT, until clearly higher": 7}, "in_PBE0-D3(BJ)": {"bonds_to_the_centre": [{"ligand": "OH", "count": 1, "distances_Å": {"Ge–O": 1.772}, "bond_order": 0.97, "relaxed_force_constant_N_per_m": 378, "ligand's_intrinsic_charge_e": -0.42}, {"ligand": "OH", "count": 1, "distances_Å": {"Ge–O": 1.797}, "bond_order": 0.92, "relaxed_force_constant_N_per_m": 340, "ligand's_intrinsic_charge_e": -0.44}], "angles_degrees": {"O–Ge–O": [95]}, "centre's_charge_e": {"intrinsic": 0.86, "Bader": 1.28}, "dipole_moment_D": 1.93, "highest_filled_level_eV": -7.77, "orbital_gap_eV": 6.12, "zero_point_energy_kJ_per_mol": 71.6, "entropy_at_298_K_J_per_mol_K": 284, "strongest_harmonic_infrared_bands_[cm⁻¹,km/mol]": [[420, 145], [653, 132], [700, 97], [825, 92], [861, 90]], "atoms_Å": "Ge 0.000 0.000 0.000; O 1.608 -0.391 -0.633; H 1.904 0.240 -1.298; O -0.219 1.467 -1.014; H -1.052 1.922 -0.879"}}, {"species": "OH", "name": "hydroxyl radical", "formula": "HO", "smiles": "[OH]", "spin": "doublet", "⟨S²⟩_in_ωB97M-V": 0.753}], "run_times": ["search over shapes, conformers and spins, with the learned potential OrbMol-v2, 3 runs (2 to 7 atoms): 14 to 54 s each on 4 vCPUs (AMD EPYC, Intel Xeon).", "PBE0-D3(BJ) relaxations and vibrations, in the DFT code, 3 runs (2 to 7 atoms): 5 to 316 s each on 4 vCPUs (AMD EPYC).", "single points in four functionals, with PBE0's charges and bond orders, in the DFT code, 3 runs (2 to 7 atoms): 8 to 36 s each on 4 vCPUs (AMD EPYC).", "CCSD(T) in a triple-zeta basis, and MP2 in a quadruple-zeta one, in the DFT code, 2 runs (5 to 7 atoms): 10 to 78 s each on 8 vCPUs (AMD EPYC).", "CCSD(T) in a triple-zeta basis, and MP2 in a quadruple-zeta one, in the DFT code (2 atoms): 3 s on 4 vCPUs (AMD EPYC).", "PBE0-D3(BJ) single points of the two unrelaxed fragments, in the DFT code (5 atoms): 6 s on 4 vCPUs (AMD EPYC)."]}